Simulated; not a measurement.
{"material": "amorphous Ti₅₈Ca₂₄Si₁₂W₆", "nominal_atomic_percent": {"Ca": 24.0, "Si": 12.0, "Ti": 58.0, "W": 6.0}, "how_its_cells_were_made": "The learned potential PET-MAD-S 1.6 cooled 6 melts of about 100 atoms (starting temperature 1800 to 2100 K) at 20 to 24 K/ps, with its pressure corrected to DFT's, to 45% of their starting temperature, and then to 300 K in a few ps. VASP, in r²SCAN at one k-point, without spin, then relaxed each glass's atoms and volume at 0 K. So fast a quench leaves more disorder than a real glass has, and the composition may really crystallise or unmix.", "caution": "Some of these results are doubtful; see the notes after them.", "cells": 6, "density": {"method": "The volume that VASP's r²SCAN gave after the learned potential's quench.", "known_error": "Against 31 measured amorphous metals it was 3% high on average, and its root-mean-square error in a change was 9%.", "g_per_cm3": 3.91}, "resistivity": {"method": "Calculated by the Kubo–Greenwood formula, in r²SCAN without spin, by our plane-wave PAW DFT code, at 500 eV on a shifted 3×3×3 mesh. The formula's delta function is broadened to a half-width of 0.1 eV at 1/e of its height. The cells' conductivities are averaged over the axes and then over the cells. The structure is VASP's relaxed one, with no thermal motion, so the temperature enters only by the Fermi function. Spin–orbit coupling, localisation beyond the cell, and a real sample's impurities, voids and surfaces are left out.", "known_error": "It narrowly missed our bar on 93 measured amorphous metals with under 40% of Mn, Fe and Co. It was about 10% low on average, and the root-mean-square error of the logarithm was 26% (32% among films), against 53% for one constant. By a split made afterwards, the 71 that are based on transition metals give 21% against 28%, with 83% of clearly different pairs in the right order, where our bar is 85%. All ten that measure over 300 µΩ cm came out at 0.4 to 0.7 of that. Only one of the 93 held nitrogen, and none was a boride or phosphide of an early transition metal.", "numerical_tests": "In tests on other cells, a 4×4×4 mesh moved seven resistivities by −2 to +7%. In PBEsol, 200 atoms moved three glasses' by about 1%, and raised a better conductor's by 19%. Our own sum on VASP's matrix elements agreed within 3% in three cells, in r²SCAN and PBEsol.", "cautions": ["Some of these results are doubtful; see the notes after them."], "at_300_k_microohm_cm": 245.0, "its_standard_error_over_the_cells": 9.0, "by_cell_microohm_cm": {"1": 273.0, "2": 238.0, "3": 239.0, "4": 273.0, "5": 225.0, "6": 232.0}, "at_other_broadenings_microohm_cm": {"0.05 eV": 253.0, "0.2 eV": 232.0, "0.4 eV": 220.0}, "notes_on_the_results": {"cautions": ["In cells 1, 3 and 4, the program found no broadening at which the conductivity is level at 300 K.", "The ten checked alloys that were calculated at over 200 µΩ cm came out at 0.5 to 1.4 of their measured values, and mostly too low."]}}, "thermal_conductivity": {"method": "The electrons' part is from the same Kubo–Greenwood sums, in r²SCAN without spin, by our plane-wave PAW DFT code. The vibrations' part is by the harmonic theory of Allen and Feldman, in r²SCAN without spin, by our plane-wave PAW DFT code. That relaxed the atoms of cells 1 and 2 again, and found the force constants by perturbation theory, at 500 eV and Γ with the levels smeared by 0.2 eV. They were interpolated to 4×4×4 wavevectors, and the theory's delta function was given a standard deviation of 0.58 to 0.59 meV. The structure is frozen at every temperature. Anharmonicity and the long free paths of sound waves are left out.", "known_error": "It failed our check on 17 totals from laboratories, with a root-mean-square error of the logarithm of 44%, against 42% for a guess from one resistivity for all. Without one paper's three Fe–Sn films, whose values are indirect, those are 27 and 39%. By a split made afterwards, the seven non-magnetic ones, all bulk glasses of Zr or Pd, give 9 and 15%, but are too few to judge by. The electrons' part has the resistivity's error. In five non-magnetic glasses the vibrations' part was 0.4 to 0.8 of what the measured total leaves after the Wiedemann–Franz law. Only room temperature was compared.", "total_at_300_k_w_per_m_k": 3.56, "electrons_part_at_300_k_w_per_m_k": 3.03, "their_lorenz_number_v2_per_k2": 2.48e-08, "vibrations_part_at_300_k_w_per_m_k": 0.52, "total_by_temperature_w_per_m_k": {"100 K": 1.39, "150 K": 1.96, "200 K": 2.5, "250 K": 3.03, "300 K": 3.56, "400 K": 4.61, "500 K": 5.68, "600 K": 6.76}}, "thermopower": {"method": "The same Kubo–Greenwood sums, in r²SCAN without spin, by our plane-wave PAW DFT code.", "known_error": "It isn't converged in the mesh or the broadening, and halving or doubling that flipped its sign in about a third of 270 alloys. In three papers' nine glasses, eight of them based on Ca or Ga, its sign was right, and its root-mean-square error was 4 µV/K, against 6 for guessing zero. It didn't follow their changes with composition.", "at_300_k_microvolt_per_k": -0.1, "its_standard_error_over_the_cells": 0.7, "at_other_broadenings_microvolt_per_k": {"0.05 eV": -2.0, "0.2 eV": 0.8}}, "density_of_states": {"method": "Our sums over the same levels, in r²SCAN without spin, by our plane-wave PAW DFT code, each broadened by exp(−x²/s²) with s = 0.15 eV, and counting both spins.", "known_error": "It wasn't checked against measurements. A measured Sommerfeld coefficient is larger than the bare one, by the electrons' coupling to vibrations and spins.", "at_the_fermi_level_per_ev_and_atom": 1.0, "bare_sommerfeld_coefficient_mj_per_k2_and_mole_of_atoms": 2.4, "by_depth_below_the_fermi_level_per_ev_and_atom": {"0.5 eV": 1.2, "1 eV": 1.13, "1.5 eV": 0.96, "2 eV": 0.77, "2.5 eV": 0.64, "3 eV": 0.5, "3.5 eV": 0.41, "4 eV": 0.31, "4.5 eV": 0.19, "5 eV": 0.11, "5.5 eV": 0.04, "6 eV": 0.01, "6.5 eV": 0.0, "7 eV": 0.0, "7.5 eV": 0.06, "8 eV": 0.21}}, "thermodynamics": {"method": "Our harmonic sums over the modes of cells 1 and 2, in r²SCAN without spin, by our plane-wave PAW DFT code, at constant volume and with no part for electrons or spins.", "known_error": "They weren't checked against measurements. They leave out anharmonicity, expansion, the glass transition and the configurational entropy.", "heat_capacity_j_per_g_k": {"100 K": 0.286, "150 K": 0.37, "200 K": 0.412, "250 K": 0.435, "300 K": 0.448, "400 K": 0.462, "500 K": 0.469, "600 K": 0.473}, "vibrational_entropy_at_300_k_j_per_k_and_mole_of_atoms": 32.4, "zero_point_energy_mev_per_atom": 33.6}, "notes_on_the_results": {"caution": ["Some or all of this alloy's cells have partly unmixed, into domains about as wide as a cell. So the values can depend on the cell's size, and needn't be a uniform glass's."]}, "run_times": ["r²SCAN ground state and Kubo–Greenwood sums in our DFT code, 6 runs (100 atoms): 363 to 454 s each on 16 vCPUs (AMD EPYC).", "r²SCAN relaxation, perturbation theory and Allen–Feldman sums in our DFT code, 2 runs (100 atoms): 3,411 to 3,423 s each on 16 vCPUs (AMD EPYC)."]}